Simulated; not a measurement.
{"formula": "Ca3SiO", "space_group": "Pnma", "property": "Raman spectrum", "method": {"name": "harmonic modes at Γ, from force constants, Born charges and Raman tensors by perturbation theory in r²SCAN, with Placzek's formula for a powder's areas at 532 nm and 300 K, off resonance", "program": "The DFT code, with our own scripts for the modes, their symmetries and their areas", "known_error": "In our tests on 40 insulators, half of 110 measured Raman lines were met within 1.4%, and nine in ten within 7%."}, "notes": ["Strongest means of largest area. Widths aren't calculated, and a narrow line may stand taller.", "Only a few kinds of bond are examined in naming a mode's motion, so it may also stretch others."], "caution": "Some of these results are doubtful; see the notes after them.", "values": {"lines_allowed_by_symmetry": 24, "strongest_line_cm-1": null, "strongest_line_percent_of_area": null, "strongest_line_efficiency_1e-9_per_cm_per_sr": null, "total_efficiency_1e-9_per_cm_per_sr": null, "lines": [{"frequency_cm-1": 24, "symmetry": "B2g", "area_percent_of_strongest": null, "kinetic_energy_and_motion": "Ca 100%"}, {"frequency_cm-1": 30, "symmetry": "B1g", "area_percent_of_strongest": null, "kinetic_energy_and_motion": "Ca 99%"}, {"frequency_cm-1": 30, "symmetry": "Ag", "area_percent_of_strongest": null, "kinetic_energy_and_motion": "Ca 98%"}, {"frequency_cm-1": 56, "symmetry": "Ag", "area_percent_of_strongest": null, "kinetic_energy_and_motion": "Ca 97%"}, {"frequency_cm-1": 148, "symmetry": "Ag", "area_percent_of_strongest": null, "kinetic_energy_and_motion": "Ca 91%"}, {"frequency_cm-1": 149, "symmetry": "B1g", "area_percent_of_strongest": null, "kinetic_energy_and_motion": "Ca 94%"}, {"frequency_cm-1": 150, "symmetry": "B2g", "area_percent_of_strongest": null, "kinetic_energy_and_motion": "Ca 64%, Si 36%"}, {"frequency_cm-1": 152, "symmetry": "B3g", "area_percent_of_strongest": null, "kinetic_energy_and_motion": "Ca 99%"}, {"frequency_cm-1": 169, "symmetry": "Ag", "area_percent_of_strongest": null, "kinetic_energy_and_motion": "Si 85%"}, {"frequency_cm-1": 182, "symmetry": "B2g", "area_percent_of_strongest": null, "kinetic_energy_and_motion": "Si 64%, Ca 36%"}, {"frequency_cm-1": 199, "symmetry": "B3g", "area_percent_of_strongest": null, "kinetic_energy_and_motion": "Ca 99%; stretches Ca–O"}, {"frequency_cm-1": 200, "symmetry": "B1g", "area_percent_of_strongest": null, "kinetic_energy_and_motion": "Ca 100%; stretches Ca–O"}, {"frequency_cm-1": 201, "symmetry": "Ag", "area_percent_of_strongest": null, "kinetic_energy_and_motion": "Ca 99%; stretches Ca–O"}, {"frequency_cm-1": 201, "symmetry": "B3g", "area_percent_of_strongest": null, "kinetic_energy_and_motion": "Si 93%"}, {"frequency_cm-1": 206, "symmetry": "B2g", "area_percent_of_strongest": null, "kinetic_energy_and_motion": "Si 90%"}, {"frequency_cm-1": 213, "symmetry": "Ag", "area_percent_of_strongest": null, "kinetic_energy_and_motion": "Si 99%"}, {"frequency_cm-1": 218, "symmetry": "B1g", "area_percent_of_strongest": null, "kinetic_energy_and_motion": "Si 68%, Ca 32%"}, {"frequency_cm-1": 221, "symmetry": "B3g", "area_percent_of_strongest": null, "kinetic_energy_and_motion": "Ca 95%"}, {"frequency_cm-1": 222, "symmetry": "B2g", "area_percent_of_strongest": null, "kinetic_energy_and_motion": "Ca 91%"}, {"frequency_cm-1": 225, "symmetry": "Ag", "area_percent_of_strongest": null, "kinetic_energy_and_motion": "Ca 99%"}, {"frequency_cm-1": 254, "symmetry": "B2g", "area_percent_of_strongest": null, "kinetic_energy_and_motion": "Ca 98%"}, {"frequency_cm-1": 289, "symmetry": "B1g", "area_percent_of_strongest": null, "kinetic_energy_and_motion": "Ca 75%, Si 25%"}, {"frequency_cm-1": 337, "symmetry": "B2g", "area_percent_of_strongest": null, "kinetic_energy_and_motion": "Ca 100%; stretches Ca–O"}, {"frequency_cm-1": 367, "symmetry": "B3g", "area_percent_of_strongest": null, "kinetic_energy_and_motion": "Ca 100%; stretches Ca–O"}], "optical_modes_by_where_symmetry_allows_them": {"Raman": "7Ag + 5B1g + 7B2g + 5B3g", "infrared": "9B1u + 7B2u + 9B3u", "neither Raman nor infrared": "8Au"}, "mean_electronic_permittivity": 13.83}, "structure": {"cell": {"a": 6.638, "b": 9.396, "c": 6.656}, "sites": [["Ca", "4c", -0.0016, 0.25, 0.035], ["Ca", "8d", 0.2366, 0.5177, 0.2634], ["Si", "4c", 0.0055, 0.25, 0.5009], ["O", "4a", 0, 0, 0]], "relaxed_in": "r²SCAN", "starting_structure": "a measured one from the Crystallography Open Database"}, "ground_state": {"method": "r²SCAN", "program": "dft", "energy_above_hull_meV_per_atom": 0, "magnetic_order": "none"}, "notes_on_the_results": {"notes": ["In r²SCAN the least direct gap is only 0.33 eV, under our limit of 0.7 eV, below which a response of third order depends strongly on the gap, and may not be converged. So the lines' areas are unsettled, and nothing that rests on them counts as a value.", "Its lines under 50 cm⁻¹ aren't counted among the strongest, in the shares or in the efficiencies. They lie close to the laser's own line, and their areas go nearly as the inverse square of an unsure frequency. As calculated, and in percent of the strongest line above 50 cm⁻¹, those areas are under 1 at 24, under 1 at 30 and 17 at 30 cm⁻¹.", "By the unsettled areas, the line of largest area above 50 cm⁻¹, at 56 cm⁻¹ and of symmetry Ag, has an efficiency of 573500 × 10⁻⁹ per cm and steradian, and 99% of the area of all the lines above 50 cm⁻¹. Together, they have 581284 × 10⁻⁹ per cm and steradian.", "In the vibration at 56 cm⁻¹, with the largest move of an atom taken as 0.1 Å, the first-order changes of length include −0.09 to +0.09 Å for Ca–Si (3.10 to 3.56 Å long, and changing most at 3.56).", "For the three strongest lines above 50 cm⁻¹ by the unsettled areas, the sites with at least 15% of the kinetic energy are: Ca2 (54%) and Ca1 (44%) in the Ag line at 56 cm⁻¹; Si (99%) in the Ag line at 213 cm⁻¹; Ca1 (51%) and Ca2 (48%) in the Ag line at 225 cm⁻¹. An element's sites are numbered in the structure's order.", "With a least direct gap of only 0.33 eV in r²SCAN, the Raman strengths are rough, and in our test a gap of 1.2 eV gave ZnO the wrong strongest line. They grow fast as a gap narrows, so any error in the gap shows in them, and a laser of 2.33 eV that is near the real gap, or above it, gives other strengths, by resonance.", "A separate calculation of its harmonic spectrum, by frozen waves, found no imaginary mode at its own wavevectors.", "The remaining notes are on the crystal's structure and ground state.", "In r²SCAN, a gap as narrow as this crystal's is often half the real one, or less."]}, "run_times": {"this_property": ["r²SCAN DFPT Γ-point phonons, permittivity and Born charges with their ground state (20 atoms, 96 k-points, 968-point k-mesh for the density and further k-points of its own for the field's response): 7.7 min on 16 vCPUs (AMD EPYC).", "r²SCAN DFPT Raman tensors and χ⁽²⁾ with their ground state (20 atoms, 48 k-points, 847-point k-mesh for the density and further k-points of its own for the field's response): 79 min on 16 vCPUs (AMD EPYC).", "Together these used 23 vCPU-hours."]}}